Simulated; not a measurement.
{"formula": "AcIr3Ge2", "space_group": "P6/mmm", "property": "electric field gradients and quadrupole couplings", "method": {"name": "r²SCAN", "program": "dft", "known_error": "These runs use's own PAW data, which differ from the ground state's."}, "notes": ["The gradients are for atoms at rest. Vzz is the tensor's principal value of largest size. A coupling is the size of eQVzz/h, for the isotope's tabulated quadrupole moment Q (Stone, IAEA, INDC(NDS)-0833, 2021).", "Spin–orbit coupling is left out, which can move the gradients at and beside Ir. In our tests it moved some heavy elements' by next to nothing, and Bi's in Bi₂Se₃ by over half.", "We haven't compared a gradient at Ac with measurement, so the known error doesn't cover it."], "caution": "Some of these results are doubtful; see the notes after them.", "values": {"sites": {"Ac": {"Vzz_1e21_V_per_m2": 27.9, "asymmetry": 0.0}, "Ir": {"Vzz_1e21_V_per_m2": -8.28, "asymmetry": 0.65, "Vzz_axis": "at right angles to c", "isotope": "191Ir", "quadrupole_coupling_size_MHz": 163, "highest_NQR_line_MHz": 87.2}, "Ge": {"Vzz_1e21_V_per_m2": -6.96, "asymmetry": 0.0, "isotope": "73Ge", "quadrupole_coupling_size_MHz": 33.0, "highest_NQR_line_MHz": 5.49}}}, "structure": {"cell": {"a": 5.763, "c": 3.797}, "sites": [["Ac", "1a", 0, 0, 0], ["Ir", "3g", 0.5, 0, 0.5], ["Ge", "2c", "1/3", "2/3", 0]], "relaxed_in": "r²SCAN", "starting_structure": "a calculated one from the Alexandria database"}, "ground_state": {"method": "r²SCAN", "program": "dft", "energy_above_hull_meV_per_atom": 0, "magnetic_order": "none"}, "notes_on_the_results": {"notes": ["By Löwdin's projections in the DFT code, Ir's d orbitals hold 8.06 electrons, and dxy + dx²−y² − (dxz + dyz)/2 − dz² is −0.18, with z along the axis of Vzz. These counts move charge from anions to cations, so they compare only between sites with like neighbours, and to about 0.03 electron. A positive imbalance makes Vzz more positive, but uneven p orbitals, which aren't counted, often outweigh it.", "The gradient at Ir is less sure than the known error says.", "At Ac and Ge, a coarser mesh of k-points may change the gradient by up to a quarter, or by 0.04 × 10²¹ V/m² where it is small."]}, "run_times": {"this_property": ["r²SCAN single point with electric field gradients (6 atoms, 4,312 k-points): 2.0 min on 4 vCPUs (Intel Xeon).", "r²SCAN single point with electric field gradients on a coarser k-mesh as a check (6 atoms, 2,057 k-points): 16 s on 4 vCPUs (Intel Xeon).", "r²SCAN single point (6 atoms, 1,053 k-points): 30 s on 4 vCPUs (Intel Xeon).", "Together these used 11 vCPU-minutes."]}}